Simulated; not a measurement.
{"formula": "SrCo2Si", "space_group": "P6_3/mmc", "property": "magnetic ground state among collinear orders", "method": {"name": "r²SCAN", "program": "dft", "known_error": "On metals of V to Ni other than oxides and halides in our tests, it told rightly whether a magnet has a net moment or is an antiferromagnet in 82 of 96, made strong magnets' net moments 14% too large on average, and gave moments to 13 of 22 that have no magnetic order. Its competing phases and elements may have used any of our builds. Put on one zero, their energies agreed within 0.13 meV per atom in nine of ten, but about one magnetic run in fifty ended in another state."}, "notes": ["The moments are spins alone, and a site's is that within a sphere whose radius is about 0.4 of its atom's shortest bond.", "r²SCAN puts the magnetic metals Cr, Fe and Co too low in energy beside many of their compounds, so one that has been made can seem unstable, most of all where that element is among its competing phases.", "Plain r²SCAN's moments in the antiferromagnetic metals that we tested were about right where the measured ones are large, but 1 to 2 μB too high where those are about 2 μB or less. Plain r²SCAN also gives moments, small or large, to many metals that have no magnetic order."], "caution": "Some of these results are doubtful; see the notes after them.", "structure": {"cell": {"a": 4.072, "c": 10.823}, "sites": [["Sr", "2c", "1/3", "2/3", 0.25], ["Co", "4f", "1/3", "2/3", 0.5177], ["Si", "2a", 0, 0, 0]], "relaxed_in": "r²SCAN", "starting_structure": "a calculated one from the Alexandria database"}, "values": {"magnetic_order": "antiferromagnetic", "kind_of_order_is_decided_in_this_method": true, "net_moment_μB_per_formula_unit": 0.0, "site_moments_μB": {"Co": [1.72, -1.72], "Si": [0.03, -0.03]}, "list_of_orders": [{"order": "the ground state's order (spins opposed in none of the Co–Co pairs at 2.38 Å and all at 5.02 Å)", "energy_meV_per_magnetic_atom": -5.4}, {"order": "parallel spins", "energy_meV_per_magnetic_atom": 0}, {"order": "spins opposed in 1/3 of the Co–Co pairs at 2.38 Å and half at 5.02 Å", "energy_meV_per_magnetic_atom": 128}, {"order": "parallel spins on Co with the smaller Co opposed (0.5 to 1.7 μB on Co)", "energy_meV_per_magnetic_atom": 145}, {"order": "spins opposed in all of the Co–Co pairs at 2.38 Å and all at 5.02 Å (0.6 μB on Co)", "energy_meV_per_magnetic_atom": 295}]}, "ground_state": {"method": "r²SCAN", "program": "dft", "energy_above_hull_meV_per_atom": 32}, "notes_on_the_results": {"notes": ["By their coarse meshes of k-points, the list's energies can be several meV off.", "Spins are parallel out to 4.72 Å, and opposed in all of the Co–Co pairs at 5.03 Å and in all at 5.79 Å. The spins form alternating (001) layers, 5.4 Å apart.", "This is the lowest state found from 11 collinear starts. The list's distances and energies, per Co, are from rougher runs with fewer k-points, on the structure relaxed from parallel spins. With the two compared states relaxed and with the full k-points, this state lies 6.6 meV per Co below parallel spins. The list leaves out further states, from +174 up."]}}